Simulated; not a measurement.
{"step": "AlH3(N(CH3)3)* → AlH3* + N(CH3)3*", "covered_by": "F*, 10 in the cell, or 9.9 a nm²", "face": "Rh(111)", "about": "Part of a network of reactions for the thermal atomic layer deposition of Rh on itself. The slab was cut from the crystal at rev-vdW-DF2's lattice (a = 3.811 Å), and is 6.6 Å thick, with its lowest 50% of atoms held. In rev-vdW-DF2's tests of this slab with Cl, CO and an adatom, a finer k-mesh than the energies' moved an energy of adsorption by up to 0.01 eV (0.6%), a wider cell (where the site was the same) by 0.04 eV (2.1%), and more held layers by 0.06 eV (3.0%), where the percentages are of those energies' mean size. The clean slab has no moment in rev-vdW-DF2, but r²SCAN+rVV10 has a magnetic state that is 3 meV an atom lower, which isn't used.", "method": "Plane-wave PAW DFT in our DFT code. rev-vdW-DF2 made the structures and vibrations, from starts that learned potentials proposed, and r²SCAN+rVV10, optB88-vdW and RPBE are single points on those structures. optB88-vdW is close kin to rev-vdW-DF2, so their agreement shows little. RPBE has no dispersion, so it binds large fragments too weakly, to the slab and to each other. A star marks what is adsorbed. Energies are electronic, with no zero-point energy unless they say so. PET-MAD ran with D3 dispersion. The slab is Rh64, with its lowest 32 atoms held, in a cell of 1.01 nm² by 25 Å, with a dipole correction. Its k-mesh is 2×2 shifted for structures and 3×3 shifted for energies, which are extrapolated from a Gaussian smearing of 0.2 eV. Each energy had a search for lower electronic states. rev-vdW-DF2's also tested for a magnet, and the other methods have spin only where it found one. In a bond or a structure the slab's atoms are marked (s) and the layer's (l), and z is from the slab's highest atom under the layer alone. Atoms count as bonded within 1.22 times the sum of their covalent radii plus 0.1 Å, and hollows of different stacking aren't told apart. Wavenumbers are with the slab held still, so by the reduced mass the stretch of a bond to one of its atoms is too low, by up to about half where that atom is much the lighter. The layer is held still too, so the stretch of a heavy atom's bond to one of its light atoms can be several times too low. The layer's copies are spectators, and whatever the equation names is added to them. Every structure has that same count, which stay whole on the slab but are arranged anew, and its energy is taken against the layer alone, as its own search arranged it, which needn't be the lowest way. What is added can squeeze the spectators into the rest of a small cell, which can cost more than on a wide face at this coverage. Only a metal atom that is added, bare or in a complex, may bond to spectators, and not if one of its ligands is their like. Any other bond to one counts as another species, and so as another step. Whether such a layer would form, or last at a process's temperature, isn't tested here. Each reactant and product is at its lowest found, in a cell of its own with the whole layer. But AlH3(N(CH3)3)* was sought by landing the free molecule, so a lower form may lie behind a barrier. A path may pass through such a form, and the values still count from the given one.", "the_layer_alone_in_rev-vdW-DF2": {"copies_by_their_bonds": {"F to 2 Rh": 4, "F to 1 Rh": 3, "F to 3 Rh": 3}}, "search": "The learned potential PET-MAD began 36 scans and 80 guesses with the bonds half made, tried tops in 64 further arrangements of the spectators, and refined the lowest. A further search put DFT's top on the clean face among the spectators. DFT tried only the lowest few paths, and a lower one may exist. Moves between sites, of the spectators too, are taken to be faster than the step.", "known_errors": ["Against 15 barriers of small molecules on Ru, Rh, Ir and NiAl, derived from measurements (three are those of functionals that match molecular beams, one of them RPBE), the mean absolute error was 0.41 eV (46% of the mean size) in rev-vdW-DF2, 0.50 (55%) in r²SCAN+rVV10, 0.35 (39%) in optB88-vdW and 0.16 (18%) in RPBE. On average rev-vdW-DF2 put the 7 from the gas 0.56 eV (77%) too low, the 5 splittings on the surface 0.29 eV (31%) too low and the 3 recombinations 0.28 eV (22%) too high. In rev-vdW-DF2, 29 differences between them of over 0.2 eV (0.87 on average) were 58% off, and 86% had the right sign. So rev-vdW-DF2 missed our pass mark (0.2 eV and 25%, with differences under 50% off and 85% right in sign). RPBE met it. Trends between faces are barely tested. No measured case had a halogen, a precursor or a large ligand, or was on Mo or a silicide.", "In all 26 whole reactions that were checked against tabulated enthalpies (of metal halides, carbonyls and RuO₄), all four methods put the way from the gaseous precursor to the film too far uphill, by a mean 1.6 to 1.9 eV a molecule (47% to 57% of the mean size). Their spread doesn't show this error, and how it's shared among the steps is unknown.", "That check is of clean faces. Among spectators only two values were checked, water's binding among O on Ru and CO's barrier to burning among O on Rh (with 0.44 of a layer, against the measured 0.5), and the mean absolute error was 0.18 eV (20% of the mean size) in rev-vdW-DF2, 0.33 (37%) in r²SCAN+rVV10, 0.18 (21%) in optB88-vdW and 0.27 (30%) in RPBE. These are too few for a pass.", "A lower arrangement may exist. A fragment that is no step's reactant has seldom had such a start.", "Of 161 random states and tops on covered faces, a search twice as long from another seed found one lower by over 0.1 eV for 29 (18%), by 1.12 eV at most, and only a higher one for 25. It found one for 1 of the 2 that had none.", "In 14 random cases with no spin in the narrower cells, VASP's r²SCAN+rVV10 gave the saddles' heights over their two ends within 0.008 eV of this program's on average (1.0% of their mean size), and 0.04 eV at worst."], "outcome": "The top is a saddle that was converged on DFT's forces, with a negative curvature along its mode. DFT relaxations from its two sides gave the structures before and after it. Those could stop at 0.05 eV/Å, so either may be a shelf and no true minimum.", "top_above_the_reactants_eV": {"covered": {"rev-vdW-DF2": 2.27, "r²SCAN+rVV10": 2.55, "optB88-vdW": 2.27, "RPBE": 2.13, "range": "0.42 eV, 18% of their mean size (0.28 eV without RPBE)"}, "clean": {"rev-vdW-DF2": 1.49, "r²SCAN+rVV10": 1.61, "optB88-vdW": 1.45, "RPBE": 1.54}}, "top_above_the_free_molecule_eV": {"covered": {"rev-vdW-DF2": -1.31, "r²SCAN+rVV10": -1.74, "optB88-vdW": -1.22, "RPBE": 0.23, "range": "1.97 eV, 175% of their mean size (0.52 eV without RPBE)", "signs": "differ, but only by RPBE's"}, "clean": {"rev-vdW-DF2": -2.53, "r²SCAN+rVV10": -3.04, "optB88-vdW": -2.38, "RPBE": -1.3}}, "rise_of_the_top_from_the_clean_face_eV": {"rev-vdW-DF2": 1.23, "r²SCAN+rVV10": 1.3, "optB88-vdW": 1.16, "RPBE": 1.53, "range": "0.37 eV, 28% of their mean size (0.14 eV without RPBE)", "signs": "agree"}, "rates": {"about": "By transition-state theory, at kT/h over the highest in free energy of the top and the two sides, with no tunnelling, diffusion or count of equivalent paths. Where two fragments meet, a constant is per site, and is to be multiplied by both coverages. The adsorbate's atoms vibrate harmonically on a rigid slab, with imaginary modes and those under 50 cm⁻¹ raised to that, which understates the entropy of what is loosely bound. They leave out the layer's own vibrations and the entropy of its arrangements. The products apart have no energy here, so no rise to them is counted.", "°C": [200, 300, 400], "forward": {"rev-vdW-DF2_zero_point_change_to_the_top_eV": -0.13, "rev-vdW-DF2_prefactor_over_the_top_at_300_°C_per_s": "4.0e+13", "log10_rate_constant_per_s": {"rev-vdW-DF2": [-9.3, -5.2, -2.3], "r²SCAN+rVV10": [-12.2, -7.6, -4.4], "optB88-vdW": [-9.2, -5.2, -2.3], "RPBE": [-7.8, -4.0, -1.3], "range": [4.4, 3.6, 3.1], "range_without_RPBE": [3.0, 2.4, 2.1]}}, "from_the_gas": {"about": "Of an ideal gas that is trapped at every collision, and then either leaves or takes this step, on 15 sites a nm². It assumes a free way to where the path begins, which may be a ready hole in the layer, so the real chance may be orders of magnitude lower.", "collisions_per_site_and_s_at_10_Pa": [8600.0, 7800.0, 7200.0], "log10_chance_per_collision_if_the_way_in_is_free": {"rev-vdW-DF2": [0.0, 0.0, 0.0], "r²SCAN+rVV10": [0.0, 0.0, 0.0], "optB88-vdW": [0.0, 0.0, 0.0], "RPBE": [-6.4, -5.8, -5.4], "range": [6.4, 5.8, 5.4], "range_without_RPBE": [0.0, 0.0, 0.0]}}}, "in_rev-vdW-DF2": {"apart": {"AlH3(N(CH3)3)*": "Al to 3 Rh; H to 1 Rh (×3)"}, "along_the_path": {"before": {"eV_against_the_top_on_the_structures_mesh": -2.26, "parting_Al1–N6_Å": 1.94, "bonded": "Al to 3 Rh; H to 1 Rh (×3)"}, "top": {"eV_against_the_top_on_the_structures_mesh": 0.0, "parting_Al1–N6_Å": 3.83, "bonded": "Al to 3 Rh; H to 1 Rh (×3)"}, "after": {"eV_against_the_top_on_the_structures_mesh": -0.11, "parting_Al1–N6_Å": 4.68, "bonded": "Al to 3 Rh; H to 1 Rh (×3)"}}, "at_the_top": {"bonds_to_the_slab_Å": {"Al1–Rh(s)": [2.43, 2.43, 2.44], "H15–Rh(s)": [1.71], "H16–Rh(s)": [1.71], "H17–Rh(s)": [1.71]}, "own_bonds_Å": {"C2–N6": 1.45, "N6–C7": 1.44, "N6–C11": 1.45, "Al1–H15": 1.76, "Al1–H16": 1.77, "Al1–H17": 1.76}, "bader_charge_e": 1.23, "bader_charges_e": {"Al1": 1.97, "C2": 0.35, "N6": -0.93, "C7": 0.35, "C11": 0.34}, "work_function_eV": {"the_layer_alone": 7.8, "with_it": 5.2}, "moment_of_the_cell_μB": 0.36, "wavenumbers_cm-1": "37i 34 50 52 79 111 193 206 216 225 240 274 291 412 419 446 471 475 802 979 995 1005 1018 1028 1036 1062 1065 1130 1266 1273 1382 1386 1409 1414 1418 1419 1440 1444 1448 1450 1469 1478 2822 2824 2836 2949 2964 3006 3016 3022 3058", "to_the_nearest_spectators_Å": ["H14–F(l) 2.42", "H16–F(l) 2.65", "H16–F(l) 2.66"], "structure_Å": "Al1 0.00 0.00 1.84; C2 -2.87 -0.05 4.71; H3 -3.22 -0.07 5.77; H4 -3.62 -0.55 4.08; H5 -1.93 -0.61 4.66; N6 -2.68 1.31 4.25; C7 -1.54 2.02 4.78; H8 -1.70 2.31 5.85; H9 -0.64 1.39 4.74; H10 -1.37 2.94 4.20; C11 -3.89 2.10 4.16; H12 -4.27 2.35 5.17; H13 -4.67 1.53 3.62; H14 -3.70 3.03 3.61; H15 0.01 1.76 1.69; H16 1.52 -0.88 1.72; H17 -1.52 -0.88 1.69; Rh(s) 1.39 -0.80 0.01; Rh(s) 0.01 1.57 0.00; Rh(s) -1.36 -0.80 0.00; F(l) -2.27 2.92 1.66; F(l) 3.77 0.53 1.64; F(l) 1.42 -3.54 1.64"}}, "notes": ["The top's structure and vibrations were found without spin. Its single point has spin, which lowers it by 0.02 eV in rev-vdW-DF2."], "doubts": ["The barrier to getting through the layer from the gas has no estimate here, and may be what limits this step.", "Some of these results are doubtful; see the notes after them."], "notes_on_the_results": {"doubts": ["In rev-vdW-DF2 1 of 3 starts of AlH3(N(CH3)3)* didn't stay as they were. The lowest of those became AlH(N(CH3)3)* + 2 H*, 4.55 eV below the given state, which may be short-lived.", "On PET-MAD 37 of 56 starts of AlH3(N(CH3)3)* broke up, so it may split where it reaches the slab, as most of those starts put it in a ready hole in the layer. Its state is only the lowest that stayed whole.", "On PET-MAD 73 of 112 starts of AlH3(N(CH3)3)* on the clean face broke up, so it may split as it lands. Its state is only the lowest that stayed whole.", "The top has a moment, but r²SCAN+rVV10 would make the whole slab a magnet. So that method ran without spin, and its energy includes rev-vdW-DF2's change with spin, of -0.03 eV."]}, "run_times": ["a search for a fragment's layers with the learned potential PET-MAD (88 atoms): 1,709 s on 16 vCPUs (AMD EPYC).", "anneals by molecular dynamics, and relaxations with a learned potential, and not DFT (74 atoms): 104 s on one shared H100.", "relaxations with a learned potential, and not DFT (74 atoms): 1 s on one shared H100.", "rev-vdW-DF2 relaxation of a slab in our DFT code, 4 runs (74 atoms): 43 to 80 s each on 16 vCPUs (AMD EPYC).", "rev-vdW-DF2 single point on a slab in our DFT code, with a search for lower electronic states, 5 runs (74 to 91 atoms): 21 to 682 s each on 16 vCPUs (AMD EPYC, Intel Xeon).", "a search for a fragment's poses with the learned potential PET-MAD (81 atoms): 1,325 s on 16 vCPUs (AMD EPYC).", "a search for a step's saddles with the learned potential PET-MAD, 3 runs (81 to 91 atoms): 1,456 to 2,217 s each on 16 vCPUs (AMD EPYC, Intel Xeon).", "a search for a fragment's poses among spectators with the learned potential PET-MAD (91 atoms): 2,735 s on 16 vCPUs (Intel Xeon).", "rev-vdW-DF2 search for a saddle and its ends in our DFT code, with the learned potential PET-MAD choosing the steps (91 atoms): 3,080 s on 16 vCPUs (Intel Xeon).", "r²SCAN+rVV10 single point on a slab in our DFT code, with a search for lower electronic states, 2 runs (74 to 91 atoms): 198 to 402 s each on 16 vCPUs (AMD EPYC, Intel Xeon).", "optB88-vdW single point on a slab in our DFT code, with a search for lower electronic states, 2 runs (74 to 91 atoms): 104 to 269 s each on 16 vCPUs (AMD EPYC, Intel Xeon).", "RPBE single point on a slab in our DFT code, with a search for lower electronic states, 2 runs (74 to 91 atoms): 83 to 350 s each on 16 vCPUs (Intel Xeon).", "rev-vdW-DF2 force constants of an adsorbate by finite differences in our DFT code, 3 runs (91 atoms): 941 to 1,138 s each on 16 vCPUs (Intel Xeon)."]}